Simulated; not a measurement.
{"formula": "NaCaVF6", "space_group": "P4_2nm", "property": "relaxed structure and formation energy", "method": {"name": "r²SCAN+U (U = 1 eV on V)", "program": "dft", "known_error": "On oxides and halides with a U in our tests, it missed measured formation enthalpies by 0.03 eV per atom and volumes by 1% on average. Its competing phases and elements may have used any of our builds. Put on one zero, their energies agreed within 0.13 meV per atom in nine of ten, but about one magnetic run in fifty ended in another state."}, "notes": ["A learned potential took the relaxation's first steps, and DFT finished it. No distortion of lower symmetry was looked for, except any that an order of spins or orbitals brings, so the crystal may be unstable against one.", "The hull is built from a list of measured and predicted phases of these elements, in the same method. Most of those were relaxed by a learned potential and then loosely by DFT, which in a few left the potential's cell as it was.", "The energies of the metals with a U, and of O₂, F₂ and Cl₂, each have a shift that is fitted to measured formation enthalpies.", "In our tests on fluorides of Cr and Co, the method favoured the metal's higher valence by about 0.2 eV per metal atom, which bears on the energy above the hull.", "A label such as F1 counts that element's sites, in the structure's order.", "The formation energy is relative to bcc Na, fcc Ca, V's fitted energy and F₂'s fitted energy.", "Our list of phases has no other structure of this formula, so none was compared.", "In our tests on five chlorides and bromides, the gap in r²SCAN with a U was up to 1.5 eV too narrow. We have tested no fluoride, whose gap may be several eV too narrow.", "r²SCAN+U can choose the wrong magnetic order, or give one to a crystal that really has none."], "caution": "Some of these results are doubtful; see the notes after them.", "structure": {"cell": {"a": 4.98, "c": 10.007}, "sites": [["Na", "2a", 0, 0, 0], ["Ca", "2a", 0, 0, 0.3326], ["V", "2a", 0, 0, 0.6666], ["F", "4c", 0.1838, 0.1838, 0.5194], ["F", "4c", 0.1857, 0.1857, 0.8124], ["F", "4c", 0.2253, 0.2253, 0.1691]], "relaxed_in": "r²SCAN+U (U = 1 eV on V)", "before_relaxation": {"source": "a calculated one from the Alexandria database", "space_group": "P4_2nm", "cell": {"a": 5.071, "c": 10.155}, "sites": [["Na", "2a", 0, 0, 0], ["Ca", "2a", 0, 0, 0.3326], ["V", "2a", 0, 0, 0.6669], ["F", "4c", 0.1829, 0.1829, 0.5185], ["F", "4c", 0.1873, 0.1873, 0.8124], ["F", "4c", 0.2251, 0.2251, 0.1705]]}}, "values": {"formation_energy_eV_per_atom": -3.515, "energy_above_hull_meV_per_atom": 21, "band_gap_eV": 1.85, "gap_is_direct": true, "least_direct_gap_eV": 1.85, "density_g_per_cm3": 3.05, "volume_Å3_per_atom": 13.79, "magnetic_order": "ferromagnetic", "kind_of_order_is_decided_in_this_method": false, "net_moment_μB_per_formula_unit": 2.0, "dimensions_of_bonding": 3, "is_polar": true, "nearest_neighbours_Å": {"V–F": 1.93, "Ca–F": 2.22, "Na–F": 2.24}, "neighbours": {"Na": "6 F (2 at 2.24, 2 at 2.29 and 2 at 2.32 Å) [NaF₆ octahedron, angles 70 to 102°]", "Ca": "6 F (2 at 2.22, 2 at 2.27 and 2 at 2.28 Å) [CaF₆ octahedron, angles 69 to 101°]", "V": "6 F (2 at 1.93 and 4 at 1.96 Å) [VF₆ octahedron, angles 83 to 97°]", "F1": "1 V at 1.96 Å, 1 Na at 2.24 Å and 1 Ca at 2.27 Å", "F2": "1 V at 1.96 Å, 1 Ca at 2.22 Å and 1 Na at 2.29 Å", "F3": "1 V at 1.93 Å, 1 Ca at 2.28 Å and 1 Na at 2.32 Å"}, "shortest_distances_of_other_pairs_Å": {"Na–Ca": 3.33, "Na–V": 3.34, "Ca–V": 3.34}, "lowest_mixture_of_other_formulas": [{"formula": "NaVF4", "space_group": "P2_1/c", "share_of_atoms": 0.667, "formation_energy_eV_per_atom": -3.175}, {"formula": "CaF2", "space_group": "Fm-3m", "share_of_atoms": 0.333, "formation_energy_eV_per_atom": -4.259, "structure_is_from": "the Materials Project"}], "energy_above_that_mixture_meV_per_atom": 21}, "notes_on_the_results": {"notes": ["The lowest orders that were compared lie within 1 meV per magnetic atom of each other, so in this method the crystal would order only below about 10 K, if at all, unless other pairs of spins couple more strongly.", "Through its 6 F, Na shares edges with 1 Ca and 1 V, and corners with 4 Ca and 4 V. Through its 6 F, Ca shares edges with 1 Na and 1 V, and corners with 4 Na and 4 V. Through its 6 F, V shares edges with 1 Na and 1 Ca, and corners with 4 Na and 4 Ca.", "The magnetic order is undecided, since the lowest states are too close to rank with confidence.", "Occupations of the d shells' natural orbitals, out of 1 for each spin, with U = 1 eV on V: V, majority 0.99 × 2, 0.20, 0.19, 0.11 and minority 0.18, 0.17, 0.09, 0.07 × 2.", "The electrons with a U may settle in several states, and this is the lowest that a search found in this cell.", "The band gap is direct, at Γ. Both edges of the gap belong to the majority spin."]}, "run_times": {"relaxation_and_ground_state": ["The learned potential PET-OMat, first guess at the structure, which DFT may not use (18 atoms): 8 s on 4 vCPUs (AMD EPYC).", "r²SCAN+U single point, 8 runs (18 atoms): from 12 s (75 k-points, light settings) to 24 s (75 k-points, spin-polarised, light settings) on 4 vCPUs (AMD EPYC), summing to 2.5 min.", "r²SCAN+U single point, 7 runs (spin-polarised): from 12 s (36 atoms, 32 k-points, light settings) to 20 s (18 atoms, 192 k-points) on 16 vCPUs (AMD EPYC), summing to 1.9 min.", "r²SCAN+U search for the lowest filling of the orbitals, 2 runs (18 atoms, 8 k-points, spin-polarised, light settings): 8 to 45 s each on 4 vCPUs (AMD EPYC).", "r²SCAN+U relaxation (18 atoms, 75 k-points, spin-polarised, 6 steps): 15 s on 16 vCPUs (AMD EPYC).", "r²SCAN+U single point with band energies, 2 runs (18 atoms, 192 k-points, spin-polarised): 14 s (bands at 6 k-points) and 24 s (bands at 46 k-points) on 16 vCPUs (AMD EPYC).", "Together these used 58 vCPU-minutes."]}}